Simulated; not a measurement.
{"material": "amorphous Al₅₉La₂₃Ti₁₈ oxide", "family": "amorphous high-κ oxides", "design": {"base": "Al", "second": "La", "second_percent": 23, "third": "Ti", "third_percent": 18, "fourth": null, "fourth_percent": 0, "nitrogen": 0}, "nominal_atomic_percent": {"Al": 22.78, "La": 8.88, "O": 61.39, "Ti": 6.95}, "method": "The learned potential PET-MAD-S 1.6 cooled 6 melts of about 101 atoms (starting temperature 3400 to 3800 K) at 75 to 83 K/ps, with its pressure corrected to DFT's, to 45% of their starting temperature, and then to 300 K in a few ps. r²SCAN+rVV10 then relaxed each glass's atoms and volume at 0 K. Springs kept the hot anions from pairing. So fast a quench leaves more disorder than a real glass has, and the composition may really crystallise or unmix. VASP then calculated the cells in r²SCAN+rVV10 at one k-point, without spin. A cell counts as relaxed if no force is over 0.15 eV/Å. A learned potential proposes how the ions follow a strain or a field, and directions in which it slides are pinned. That can leave one cell's modulus a fifth too high. The moduli are Voigt's averages, an upper bound. Neighbours are counted within 1.32 times the cation's usual distance to its three nearest anions, and their means are over the cations. The mean bond length averages each kind of bond's median. The formation energy is from the elements' crystals and molecules, whose runs had their own cutoff and k-meshes, with no correction. The electrons' responses are plain r²SCAN's. The spectrum is of independent electrons on a finer mesh, with the empty bands raised by HSE06's shift. Tauc's line is fitted where α is 30,000 to 200,000 per cm, and no gap is given where it ends well below the cells' lowest transitions. The index is at 633 nm, from ε∞ in a finite field, with that spectrum's dispersion.", "check_against_measurements": {"summary": "Against measurements on dense films and bulk glasses of oxides and oxynitrides, this method's mean error, and its root-mean-square error in a change, were: density 1% low and 5% (45 cases); Young's modulus 18% low and 21% (29 cases); index 1% high and 3% (34 cases); dielectric constant κ 3% low and 37% (76 cases); Tauc gap 13% low and 23% (31 cases, and 1 with no value). Over amorphous materials of all sorts, they were 1% high and 2% for 50 bond lengths, and 1% high and 13% for 53 coordination numbers. No formation energy or thermal conductivity was compared.", "properties": {"density": {"bar": "met", "least_change_taken_as_resolved": "12%"}, "Young's modulus": {"bar": "missed, with an error in a change of 21% (23% among films), against a bar of 11% and 64% for predicting no change", "least_change_taken_as_resolved": "26%"}, "refractive index": {"bar": "missed, with an error in a change of 4.1% among films, against a bar of 3.5% and 19% for predicting no change", "least_change_taken_as_resolved": "7%"}, "dielectric constant κ": {"bar": "missed, with an error in a change of 37% (45% among films), against a bar of 15% and 90% for predicting no change", "least_change_taken_as_resolved": "57%"}, "Tauc gap": {"bar": "missed, with an error in a change of 23%, against a bar of 9% and 39% for predicting no change", "least_change_taken_as_resolved": "26%"}, "mean bond length": {"bar": "missed, with an error in a change of 2.7% among films, against a bar of 2% and 22% for predicting no change", "least_change_taken_as_resolved": "4%"}, "mean coordination number": {"bar": "missed, with an error in a change of 13% (15% among films), against a bar of 10% and 69% for predicting no change", "least_change_taken_as_resolved": "17%"}}}, "density_g_per_cm3": {"mean": 4.214, "standard_error": 0.014, "cells": 6}, "youngs_modulus_gpa": {"mean": 115.481, "standard_error": 3.463, "cells": 6}, "refractive_index": {"mean": 1.892, "standard_error": 0.0, "cells": 4}, "static_dielectric_constant": {"mean": 14.54, "standard_error": 0.775, "cells": 4}, "tauc_gap_ev": {"mean": 4.76, "standard_error": 0.058, "cells": 4}, "mean_coordination": {"mean": 5.265, "standard_error": 0.04, "cells": 6}, "mean_bond_length_angstrom": {"mean": 2.052, "standard_error": 0.004, "cells": 6}, "formation_energy_ev_per_atom": {"mean": -3.396, "standard_error": 0.005, "cells": 6}, "reuss_lower_bound_on_youngs_modulus_gpa": 107.609, "neighbours": {"Al": {"O": {"number": 4.391, "median_distance_angstrom": 1.786}}, "La": {"O": {"number": 7.463, "median_distance_angstrom": 2.531}}, "O": {"Al": {"number": 1.629, "median_distance_angstrom": 1.786}, "La": {"number": 1.083, "median_distance_angstrom": 2.531}, "Ti": {"number": 0.599, "median_distance_angstrom": 1.907}}, "Ti": {"O": {"number": 5.31, "median_distance_angstrom": 1.907}}}, "spectrum": {"note": "Near and below the gap it includes the defect states that so fast a quench leaves.", "photon_energy_ev": [3.8, 4.3, 4.8, 5.3, 5.8, 6.3, 6.8, 7.3, 7.8], "epsilon_2": [0.0, 0.0, 0.034, 0.362, 1.243, 1.84, 1.949, 2.375, 2.83]}, "notes_on_the_results": {"remarks": ["HSE06's highest filled and lowest empty levels at Γ, which may be a defect's, lie 4.65, 4.74, 4.39, 4.55 eV apart in the cells. It puts the six levels on each side of the gap 1.28 eV further apart, on average, than r²SCAN does.", "Tauc's line is fitted to the cells' mean r²SCAN spectrum of independent electrons, raised by that much, where α is 30,000 to 200,000 cm⁻¹. α first reaches 10,000 cm⁻¹ at 5.00 eV and 100,000 cm⁻¹ at 5.60 eV.", "The cells' own indices are 1.891, 1.892, 1.891, 1.893, and those cells' mean density is 4.207 g/cm³."]}, "run_times": ["melt and quench on the learned potential PET-MAD-S 1.6 (with VASP's single points, to correct its pressure), 6 runs (101 atoms): 4,404 to 5,634 s each on 4 vCPUs (AMD EPYC, Intel Xeon).", "r²SCAN+rVV10 relaxation in VASP, 6 runs (101 atoms): 467 to 1,415 s each on 16 vCPUs (AMD EPYC).", "r²SCAN response to a field in VASP, 4 runs (101 atoms): 1,039 to 2,228 s each on 16 vCPUs (AMD EPYC, Intel Xeon).", "r²SCAN+rVV10 force constants in VASP, 4 runs (101 atoms): 554 to 764 s each on 16 vCPUs (AMD EPYC).", "r²SCAN+rVV10 elastic constants in VASP, 6 runs (101 atoms): 1,084 to 1,900 s each on 16 vCPUs (AMD EPYC, Intel Xeon).", "HSE06 levels in VASP, 4 runs (101 atoms): 148 to 304 s each on 16 vCPUs (AMD EPYC, Intel Xeon).", "r²SCAN optical spectrum in VASP, 4 runs (101 atoms): 544 to 702 s each on 16 vCPUs (AMD EPYC)."]}